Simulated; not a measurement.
{"molecule": "Ru(CO)4(NH3)", "what": "The cross section and rate for the ionisation of amminetetracarbonylruthenium by electrons, with its polarisability, in the gas", "formula": "C4H3NO4Ru", "ligands": {"CO": "carbonyl", "NH3": "ammine"}, "about": "Each species is calculated as one molecule in vacuum, in its lowest form found. Molecules are chosen to fill series, and some have never been made.", "series": ["The ions of M(CO)4(NH3), in the gas", "The ions of Ru(CO)4L (L neutral), in the gas", "The ions of Ru(CO)ₙ(NH3), in the gas"], "method": {"structure": "The lowest form found of the neutral, a singlet, from starts that the learned potential OrbMol-v2 proposed. It was relaxed in ωB97X-D3(BJ), in PySCF.", "cross_section": "The binary-encounter-Bethe (BEB) model of Kim and Rudd (Phys. Rev. A 50, 3954), a formula with no fitted constant, on the binding and kinetic energies of Hartree–Fock orbitals from PySCF 2.15.1. Those are in def2-TZVP. The level with the largest share (99%) of the orbital that ωB97X-D3(BJ)'s ion lacks is moved to ωB97M-V's vertical ionisation energy, as is any that lies above that, and the others keep Hartree–Fock's energies, which are often too deep. The rates depend strongly on those levels, so they're rougher than the peak. It's the total over all the ions that a collision gives, but leaves out excitation followed by autoionisation. Orbitals of like energies are listed together. Atoms beyond Ne have that basis uncontracted, and SBKJC core potentials, after Huo and Kim (Chem. Phys. Lett. 319, 576). Ionisation from those cores is left out.", "on_G₀W₀'s_levels": "The same sum, on ωB97X-D3(BJ)'s orbitals in that basis, with their binding energies from PySCF's G₀W₀ (density-fitted, by analytic continuation), and with no level moved. Each estimates a band of the photoelectron spectrum, without spin–orbit coupling, though beyond about 20 eV a real band often breaks up into satellites. Levels that DFT puts deeper than 40 eV only keep DFT's energies, and are marked so. A level's make-up is Löwdin's, in the free atoms' orbitals.", "dipole_and_polarisability": "ωB97M-V without its VV10 term, in PySCF, with all electrons in x2c-TZVPPall and diffuse functions. The polarisability is the electronic part alone, from the dipole in small static fields."}, "checks_against_measurements": ["On 1 measured peak cross section of a transition metal's compound, BEB on Hartree–Fock's levels is off by 0.30 Å² (2.0%), but that is too few to judge. BEB on G₀W₀'s levels is off by 9.7%.", "The rates, and the cross sections away from the peak, aren't checked.", "On 23 measured first photoelectron bands of transition metals' compounds (mostly closed shells), G₀W₀ is off by a mean of 0.25 eV (2.6%) and at most 0.7 eV, which passes the limit of 5% that was set beforehand. Their deeper levels aren't checked.", "On 16 measured polarisabilities (of hydrides, halides, three metallocenes and OsO4), ωB97M-V is off by a mean of 0.31 Å³ (3.6%), which passes the limit of 6% that was set beforehand, as do its trends. It had no case like this one, so this counts as unchecked."], "vertical_ionisation_energy_eV": {"ωB97M-V": 7.68, "PBE0-D3(BJ)": 7.81, "r²SCAN-D4": 7.88, "B2GP-PLYP-D3(BJ)": 8.04}, "Hartree–Fock_orbitals_[binding_eV,kinetic_eV,electrons]": [[8.5, 51.3, 4, "moved to the ionisation energy"], [11.2, 63.2, 4], [14.8, 46.2, 2], [16.8, 53.3, 12], [17.4, 50.9, 10], [18.2, 48.9, 2], [19.6, 36.6, 4], [21.5, 69.0, 6], [22.0, 63.3, 2], [33.5, 49.4, 2], [40.5, 77.3, 8], [60.3, 59.6, 6], [87.7, 37.2, 2], [309.4, 436.2, 8], [425.4, 601.8, 2], [561.6, 794.4, 8]], "BEB_cross_section_Å²": {"8 eV": 0.11, "10 eV": 0.844, "12 eV": 1.62, "15 eV": 2.84, "20 eV": 5.5, "30 eV": 11.2, "50 eV": 16.5, "70 eV": 18.3, "100 eV": 18.6, "200 eV": 15.8, "500 eV": 9.77, "1000 eV": 6.06}, "its_peak": {"eV": 90, "Å²": 18.7}, "BEB_rate_coefficient_for_Maxwellian_electrons_m³_per_s": {"kT = 2 eV": {"value": 9e-16, "with_the_methods'_highest_and_lowest_ionisation_energies": [7.1e-16, 9e-16]}, "kT = 3 eV": {"value": 4.9e-15, "with_the_methods'_highest_and_lowest_ionisation_energies": [4.2e-15, 4.9e-15]}, "kT = 5 eV": {"value": 2.4e-14, "with_the_methods'_highest_and_lowest_ionisation_energies": [2.2e-14, 2.4e-14]}, "kT = 10 eV": {"value": 1.2e-13, "with_the_methods'_highest_and_lowest_ionisation_energies": [1.1e-13, 1.2e-13]}}, "on_G₀W₀'s_levels": {"G₀W₀_levels_[binding_eV,kinetic_eV,electrons,make-up]": [[7.7, 53.9, 4, "47% Ru 4d, 20% C 2p"], [9.4, 63.0, 4, "76% Ru 4d"], [13.3, 48.5, 2, "66% N 2p"], [14.5, 55.8, 4, "42% O 2p, 23% C 2p"], [15.2, 53.5, 14, "56% O 2p, 27% C 2p"], [15.7, 51.4, 6, "49% O 2p, 30% C 2p"], [18.4, 40.7, 4, "58% N 2p, 27% H 1s"], [18.5, 64.9, 8, "42% O 2p, 22% C 2s"], [29.6, 50.4, 2, "61% N 2s, 35% H 1s"], [34.1, 78.4, 8, "58% O 2s"], [53.4, 60.0, 6, "97% Ru 4p", "DFT's"], [76.8, 37.5, 2, "93% Ru 4s", "DFT's"], [282.8, 435.4, 8, "99% C 1s", "DFT's"], [394.2, 601.4, 2, "100% N 1s", "DFT's"], [524.8, 793.7, 8, "100% O 1s", "DFT's"]], "BEB_cross_section_Å²": {"8 eV": 0.0973, "10 eV": 0.909, "12 eV": 1.96, "15 eV": 3.41, "20 eV": 7.49, "30 eV": 14.1, "50 eV": 19.9, "70 eV": 21.7, "100 eV": 21.8, "200 eV": 18.2, "500 eV": 11.2, "1000 eV": 6.9}, "its_peak": {"eV": 85, "Å²": 22.0}, "BEB_rate_coefficient_for_Maxwellian_electrons_m³_per_s": {"kT = 2 eV": 1e-15, "kT = 3 eV": 5.9e-15, "kT = 5 eV": 3.1e-14, "kT = 10 eV": 1.5e-13}, "agreement": "Its first level, at 7.69 eV, is within 1% of ωB97M-V's vertical ionisation energy without its spin–orbit shift. Its peak is 18% above that on Hartree–Fock's levels, and its rate at kT = 3 eV is 22% above theirs."}, "in_ωB97M-V": {"dipole_moment_D": 5.22, "mean_polarisability_Å³": 16.6}, "atoms_in_ωB97X-D3(BJ)_Å": "Ru 0.000 0.000 0.000; C 0.331 -0.642 -1.805; O 0.539 -1.018 -2.869; C 1.820 0.393 0.232; O 2.930 0.632 0.373; C -0.476 1.861 0.300; O -0.742 2.962 0.480; C 0.039 -1.237 1.499; O 0.078 -1.962 2.387; N -2.146 -0.464 -0.274; H -2.538 0.059 -1.050; H -2.286 -1.450 -0.466; H -2.681 -0.233 0.555", "run_times": ["ωB97X-D3(BJ) relaxations of a neutral species, with its vibrations, and its single points in four functionals and with spin–orbit coupling, and its ions at that structure, its Hartree–Fock orbitals and its dipole in small fields, in PySCF (13 atoms): 1,465 s on 8 vCPUs (AMD EPYC).", "ωB97X-D3(BJ) single points of a neutral and its cation, with the neutral's Hartree–Fock orbitals and G0W0 levels, in PySCF (13 atoms): 207 s on 8 vCPUs (AMD EPYC)."]}